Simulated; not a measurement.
{"formula": "CrPS3", "space_group": "Pnma", "property": "refractive index and optical absorption", "method": {"name": "r²SCAN+rVV10 by independent particles, moved to HSE06's gap, without excitons, local fields, phonons or spin–orbit coupling", "program": "dft", "known_error": "We have no test on magnets, and in our tests on 54 other crystals with direct gaps over 1.2 eV, it missed the refractive index measured below the gap by 3% on average."}, "notes": ["HSE06 can open a false gap in a magnetic chalcogenide, pnictide or intermetallic compound of V, Cr, Fe, Co or Ni that is really a metal, or make a real gap far too wide: in one of our tests three times the measured one.", "The onsets share the error of HSE06's gap. In our tests on 44 magnetic insulators of 3d metals, HSE06 missed the measured gap, mostly an edge of absorption, by 0.7 eV on average, and was usually too wide.", "The remaining notes are on the crystal's structure and ground state.", "Without a U, the gap in r²SCAN+rVV10 of a compound with moments on an open d shell can be several times too narrow.", "r²SCAN+rVV10 can choose the wrong magnetic order, or give one to a crystal that really has none."], "caution": "Some of these results are doubtful; see the notes after them.", "values": {"refractive_index_at_long_wavelengths": 2.9, "electronic_permittivity": 8.4, "refractive_index_at_589_nm": 3.3, "refractive_index_at_589_nm_by_polarisation": {"along a": 3.25, "along b": 3.49, "along c": 3.15}, "birefringence_at_long_wavelengths": 0.202, "birefringence_at_589_nm": 0.342, "abbe_number": null, "onset_of_direct_absorption_at_1_per_μm_eV": 1.52, "onset_above_band_gap_eV": 0.13, "onset_of_direct_absorption_at_10_per_μm_eV": 2.46, "direct_absorption_at_589_nm_per_μm": 3.3, "efficiency_of_an_ideal_solar_cell_0.5_μm_thick_by_direct_absorption_percent": 28.5}, "structure": {"cell": {"a": 8.845, "b": 3.36, "c": 13.14}, "sites": [["Cr", "4c", 0.1365, 0.25, 0.0461], ["P", "4c", 0.0752, 0.25, 0.6438], ["S", "4c", 0.0183, 0.25, 0.8876], ["S", "4c", 0.1757, 0.25, 0.4965], ["S", "4c", 0.2831, 0.25, 0.2049]], "relaxed_in": "r²SCAN+rVV10", "starting_structure": "a guess, made by putting other elements into another crystal's structure, and relaxing or resizing it with learned potentials"}, "ground_state": {"method": "r²SCAN+rVV10", "program": "dft", "energy_above_hull_meV_per_atom": 95, "magnetic_order": "antiferromagnetic"}, "notes_on_the_results": {"notes": ["Every transition is moved up by 0.70 eV, which makes the least direct gap 1.39 eV, as in HSE06. That is also its band gap, to within 0.02 eV.", "The transition across r²SCAN+rVV10's least direct gap, at Γ, is weak: its Kane energy 2|p|²/m is 0.11 eV, as a mean over polarisations (0.34 along a, 0.00 along b and 0.00 along c). The first transition at that point whose mean Kane energy is 1 eV or more lies 0.99 eV higher.", "Some polarisation reaches 1 per μm at 1.41 eV, and at 1.60 eV all of them do, a spread of 0.19 eV. By axis, it is first reached at 1.41 eV along a, 1.60 eV along b and 1.56 eV along c.", "Up to 8 eV, the mean ε₂, smoothed by 0.1 eV, has peaks of 0.94 at 1.7 eV and 9.4 at 6.0 eV.", "Light of 589 nm lies above the direct gap, so the index there is the real part of a complex one, which we haven't tested and which can change fast with the wavelength. The mean index rises by 0.2418 from 656 to 486 nm, for an Abbe number of 9.5, which doesn't count, since the crystal absorbs at or near those wavelengths.", "Sunlight (AM1.5G) offers 33.6 mA/cm² above the band gap of 1.38 eV, of which a film 500 nm thick on a mirror, with no reflection at its front, absorbs 28.6. With only the radiative loss of a perfect absorber with that gap, a film's efficiency would be 28.5%. That is as uncertain as the absorption near the edge.", "The shift exceeds the gap that it corrects, so the strength of the absorption near the edge is uncertain. Where that absorption is strong, the index is uncertain too, even at long wavelengths. In a magnet one shift for all transitions is crude, and those within an ion's own shell, which colour many such crystals, are missing. Local fields would lower the index and the absorption most for light polarised perpendicular to its chains.", "The remaining notes are on the crystal's structure and ground state.", "Against the structure on which the magnetic orders were first compared, the lowest one's relaxation strains the crystal by up to 3.0% and shifts atoms by up to 0.09 Å."]}, "run_times": {"this_property": ["HSE06 single point with band energies (20 atoms, 24 k-points, bands at 3 k-points, spin-polarised): 52 s on 16 vCPUs (AMD EPYC).", "r²SCAN+rVV10 single point with independent-particle optics (20 atoms, 96 k-points, 48-point k-mesh for the optics, 170 bands, k·p interpolation between the k-points, spin-polarised): 70 s on 16 vCPUs (AMD EPYC).", "r²SCAN+rVV10 single point with independent-particle optics (20 atoms, 96 k-points, 1 k-point for the optics, 48 empty bands, spin-polarised): 83 s on 16 vCPUs (AMD EPYC).", "Together these used 55 vCPU-minutes."]}}